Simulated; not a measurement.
{"material": "Pbam PbZrO₃(001), distorted by relaxation, on Pm-3m RuAl(100)", "what": "A dielectric film's permittivity, and the inverse capacitance of its ideal interface, calculated in r²SCAN+rVV10", "check_against_measurements": "The interface capacitance from this method failed its check against measurements, so it is only an ideal, abrupt interface's and shouldn't be taken for a real device's. On six measured capacitors it did worse than guessing, being about 60 m²/F too low for two of amorphous Al₂O₃, for which sapphire stood in, and from 7 too low to 9 too high for the others. The permittivities were far better than guessing, but also missed the bars that were set beforehand: the static one through a few crystals with soft modes, and the electronic one narrowly.", "cell": {"method": "Both lattices are from r²SCAN+rVV10 in VASP, and the electrode is strained to fit the film. This is the pair's smallest fit, whose faces needn't be those that would grow. The learned potential PET-MAD, with D3's dispersion, relaxed 48 placings and chose the endings and how the two lie. r²SCAN+rVV10 in our DFT code then relaxed the stack to 0.01 eV/Å, within any symmetry that it nearly had, and with the electrode's last 3 Å held where that potential left it. The DFT runs have no spin. It wasn't searched for unstable modes, and nothing tests whether the two would react.", "film": {"bulk_lattice_lengths_A": [5.88, 11.804, 8.193], "atoms": 120, "thickness_between_outer_atoms_A": 22.9, "plane_at_the_interface_before_relaxing": "4 Zr and 4 O"}, "electrode": {"bulk_lattice_lengths_A": [2.979, 2.979, 2.979], "atoms": 64, "thickness_between_outer_atoms_A": 10.4, "plane_at_the_interface_before_relaxing": "8 Ru", "strain_in_the_plane": "−0.9% and −1.3%"}, "shortest_distance_across": "2.06 Å, from the electrode's Ru to the film's O"}, "warnings": ["Some of these results are doubtful; see the notes after them."], "definitions": "The permittivity is along the film's normal. For a film of thickness t, 1/C per area is t/(ε ε₀) plus this one interface's inverse capacitance, and a capacitor's other interface adds its own. t counts from where the film would begin if all its atoms had the density of its middle, and each Å by which that plane is moved into the film adds 11.29/ε m²/F. A negative value only means that the film acts thinner than t. The added oxide thickness is the same quantity in Å of SiO₂. The electrode's imperfect screening is included. A small part of that, the Fermi level's rise within its bands, was worked out from its levels outside the program. Here t counts from 0.80 Å above the electrode's highest atom. Our DFT code's own output counts t from the input's dielectric_boundary, midway between the two sides, and lacks that small part, so it prints another value.", "with_relaxed_ions": {"method": "r²SCAN+rVV10, on 5×2 k-points with 0.15 eV of Gaussian smearing. A charged sheet over the film draws in 3×10¹² electrons per cm², and the values come from a straight line through the potential's change in the film. The ions relax in its field, at 0 K, with the film free along its normal and in shear but clamped in its plane. Constant forces cancel those that the first relaxation left.", "program": "Our DFT code (PAW, 500 eV)", "known_error": "The permittivity was a median of 4% from measurements at room temperature, on 39 crystals, but four of the five measured above 30 came out 18 to 110% too high. The inverse capacitance failed its check, and in trials on about 40 stacks a thicker film, a tighter relaxation or an electrode's finer k-mesh moved it by up to 0.8 m²/F, but for one that then fell into another structure.", "warnings": ["Some of these results are doubtful; see the notes after them."], "why_null": "The film is too thin or uneven for one permittivity, which varies by 32% in its middle.", "errors_from_the_lines_bend_and_any_leak_alone": {"permittivity": 30.0, "inverse_capacitance_m2_per_F": 0.5}, "static_permittivity": null, "inverse_interface_capacitance_m2_per_F": -0.1, "added_oxide_thickness_A": 0.0, "notes_on_the_results": {"warnings": ["The gate stack's results may be inaccurate because the permittivity varies by 32.4% near the middle of the film. Use a thicker film of one material.", "So high a permittivity rests on a soft mode, and is very sensitive to the lattice and the temperature."]}}, "with_frozen_ions": {"method": "r²SCAN+rVV10, on 5×2 k-points with 0.15 eV of Gaussian smearing. A charged sheet over the film draws in 3×10¹² electrons per cm², and the values come from a straight line through the potential's change in the film. The ions are frozen.", "program": "Our DFT code (PAW, 500 eV)", "known_error": "The permittivity was 5% too high on average, against 36 measured crystals. This inverse capacitance wasn't compared with measurements. A k-mesh twice as fine moved it by up to 0.3 m²/F on ten electrodes. VASP repeated it within 0.5 on five of the six stacks that had a value in both codes.", "errors_from_the_lines_bend_and_any_leak_alone": {"permittivity": 0.04, "inverse_capacitance_m2_per_F": 0.2}, "electronic_permittivity": 5.72, "inverse_interface_capacitance_m2_per_F": -0.9, "added_oxide_thickness_A": -0.3}, "bulk_crystal": {"method": "The dielectric response of the film's bulk crystal in r²SCAN+rVV10, along the film's normal, at 0 K and in a fixed cell", "program": "our DFT code", "known_error": "Against measurements, the electronic value was 5% too high on average (41 crystals). The static one was a median of 5% off (43), but up to 60% too high where a mode is soft, and over three times too high in rutile.", "warnings": ["Some of these results are doubtful; see the notes after them."], "pressure_at_this_lattice_GPa": -0.1, "static_permittivity": 89.1, "electronic_permittivity": 5.72, "notes_on_the_results": {"warnings": ["The static dielectric tensor may be off by 0.3% because a polar mode is soft. Rerun with .accuracy('high') and without any SCF tolerance, then compare the two tensors."]}}, "structure": {"about": "As relaxed above. The first 120 atoms are the film's.", "cell_in_the_plane_A": [[5.88, 0.0], [0.0, 11.804]], "symbols": "Pb Pb Pb Pb O O O O O O O O Zr Zr Zr Zr O O O O Pb Pb Pb Pb O O O O O O O O Zr Zr Zr Zr O O O O Pb Pb Pb Pb O O O O O O O O Zr Zr Zr Zr O O O O Pb Pb Pb Pb O O O O O O O O Zr Zr Zr Zr O O O O Pb Pb Pb Pb O O O O O O O O Zr Zr Zr Zr O O O O Pb Pb Pb Pb O O O O O O O O Zr Zr Zr Zr O O O O Al Ru Al Ru Al Ru Al Ru Al Ru Al Ru Al Ru Al Ru Al Ru Al Ru Al Ru Al Ru Al Ru Al Ru Al Ru Al Ru Al Ru Al Ru Al Ru Al Ru Al Ru Al Ru Al Ru Al Ru Al Ru Al Ru Al Ru Al Ru Al Ru Al Ru Al Ru Al Ru", "positions_A": "0.77 1.59 41.20; 4.72 10.05 40.87; 3.71 4.31 41.20; 1.78 7.65 40.87; 1.17 9.86 40.91; 4.55 2.26 40.74; 4.11 7.85 40.91; 1.61 3.64 40.74; 0.25 0.32 39.31; 3.19 5.58 39.31; 0.23 6.12 39.09; 3.17 11.58 39.09; 4.44 7.28 38.96; 1.38 4.41 38.81; 4.32 1.49 38.81; 1.50 10.42 38.96; 5.42 9.18 38.82; -0.02 3.02 38.31; 2.92 2.88 38.31; 2.48 8.52 38.82; 1.21 1.57 36.80; 4.56 10.27 36.83; 4.15 4.33 36.80; 1.62 7.44 36.83; 1.11 10.50 36.89; 4.66 0.98 36.82; 4.05 7.21 36.89; 1.72 4.92 36.82; 0.05 2.90 35.13; 5.57 9.05 34.93; 2.63 8.65 34.93; 2.99 3.00 35.13; 1.37 4.45 34.79; 4.40 7.36 34.80; 1.46 10.34 34.80; 4.31 1.45 34.79; 0.01 5.97 34.62; 2.95 -0.07 34.62; 0.00 0.04 34.41; 2.95 5.86 34.41; 1.13 1.44 32.66; 4.65 10.31 32.82; 4.07 4.46 32.66; 1.71 7.39 32.82; 1.27 9.96 32.73; 4.51 1.84 32.76; 4.21 7.74 32.73; 1.57 4.06 32.76; -0.07 -0.01 31.08; 2.87 5.91 31.08; -0.10 5.85 30.85; 2.84 0.05 30.85; 4.40 7.37 30.69; 1.37 4.44 30.70; 4.31 1.46 30.70; 1.46 10.33 30.69; 5.67 8.96 30.39; 0.19 2.77 30.50; 3.13 3.13 30.50; 2.73 8.75 30.39; 1.18 1.50 28.65; 4.61 10.26 28.64; 4.12 4.40 28.65; 1.67 7.44 28.64; 1.11 10.73 28.65; 4.67 1.17 28.65; 4.05 6.98 28.65; 1.73 4.73 28.65; 0.19 2.77 26.79; 5.68 8.96 26.91; 2.74 8.75 26.91; 3.13 3.13 26.79; 1.37 4.44 26.60; 4.41 7.37 26.60; 1.47 10.33 26.60; 4.31 1.46 26.60; -0.09 5.86 26.45; 2.85 0.04 26.45; -0.06 -0.01 26.21; 2.88 5.91 26.21; 1.12 1.45 24.62; 4.68 10.34 24.45; 4.06 4.45 24.62; 1.73 7.36 24.45; 1.28 9.96 24.56; 4.52 1.83 24.54; 4.22 7.75 24.56; 1.58 4.07 24.54; 0.03 0.05 22.85; 2.97 5.85 22.85; 0.06 6.00 22.59; 3.00 11.71 22.59; 4.44 7.38 22.50; 1.39 4.41 22.50; 4.33 1.49 22.50; 1.50 10.32 22.50; 5.57 9.09 22.33; 0.09 2.87 22.20; 3.03 3.03 22.20; 2.63 8.62 22.33; 1.18 1.48 20.42; 4.62 10.38 20.40; 4.12 4.42 20.42; 1.68 7.32 20.40; 1.18 10.58 20.46; 4.66 1.15 20.45; 4.12 7.12 20.46; 1.72 4.75 20.45; 0.06 2.89 18.55; 5.80 8.90 18.51; 2.86 8.80 18.51; 3.00 3.01 18.55; 1.44 4.45 18.38; 4.40 7.36 18.38; 1.46 10.34 18.38; 4.38 1.45 18.38; 5.86 5.90 18.42; 2.92 0.00 18.42; 5.86 11.80 18.34; 2.92 5.91 18.34; 4.41 10.33 6.00; 2.94 11.80 7.30; 4.41 10.33 8.85; 2.94 11.80 10.36; 4.40 10.33 11.86; 2.93 11.80 13.38; 4.39 10.31 14.86; 2.93 11.80 16.31; 4.41 7.38 6.00; 2.94 8.85 7.30; 4.41 7.38 8.85; 2.94 8.85 10.36; 4.40 7.37 11.85; 2.93 8.85 13.37; 4.40 7.40 14.85; 2.92 8.84 16.36; 4.41 4.43 6.00; 2.94 5.90 7.30; 4.41 4.43 8.85; 2.94 5.90 10.35; 4.41 4.43 11.86; 2.93 5.90 13.39; 4.41 4.40 14.87; 2.93 5.90 16.28; 4.41 1.47 6.00; 2.94 2.95 7.30; 4.41 1.47 8.85; 2.94 2.95 10.36; 4.40 1.47 11.85; 2.93 2.95 13.37; 4.40 1.49 14.86; 2.94 2.97 16.37; 1.47 10.33 6.00; 5.88 11.80 7.30; 1.47 10.33 8.85; 5.88 11.80 10.35; 1.46 10.33 11.85; 5.87 11.81 13.39; 1.46 10.31 14.85; 5.87 11.80 16.28; 1.47 7.38 6.00; 5.88 8.85 7.30; 1.47 7.38 8.85; 5.88 8.85 10.36; 1.46 7.37 11.86; 5.87 8.86 13.37; 1.45 7.40 14.86; 5.86 8.87 16.36; 1.47 4.43 6.00; 5.88 5.90 7.30; 1.47 4.43 8.85; 5.88 5.90 10.36; 1.46 4.43 11.85; 5.87 5.90 13.38; 1.46 4.41 14.86; 5.87 5.90 16.31; 1.47 1.47 6.00; 5.88 2.95 7.30; 1.47 1.47 8.85; 5.88 2.95 10.36; 1.47 1.48 11.86; 5.87 2.95 13.37; 1.47 1.50 14.87; 0.00 2.93 16.37"}, "notes_on_the_results": {"warnings": ["In the film's middle, bonds have changed by 0.05 Å rms and the spacing by +0.0%. So it is no longer quite the named crystal."]}, "run_times": ["structure search with the learned potential PET-MAD and D3 (184 atoms): 542 s on 16 vCPUs (AMD EPYC).", "r²SCAN+rVV10 relaxation of the stack in our DFT code (184 atoms): 999 s on 16 vCPUs (AMD EPYC).", "r²SCAN+rVV10 gating of the stack with frozen ions in our DFT code (184 atoms): 496 s on 32 vCPUs (AMD EPYC).", "r²SCAN+rVV10 gating of the stack with relaxed ions in our DFT code (184 atoms): 2,703 s on 60 vCPUs (Intel Xeon).", "r²SCAN+rVV10 dielectric response of the bulk crystal in our DFT code (40 atoms): 310 s on 32 vCPUs (AMD EPYC)."]}